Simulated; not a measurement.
{"material": "amorphous Ge₃₄As₁₀Se₃₀Te₂₆", "nominal_atomic_percent": {"As": 10.0, "Ge": 34.0, "Se": 30.0, "Te": 26.0}, "how_its_cells_were_made": "A learned potential (a NEP) cooled 6 melts of about 100 atoms (starting temperature 1200 K) at 0.7 K/ps, under 0.3 GPa, and another, PET-MAD, annealed them. VASP, in r²SCAN+rVV10 without spin, then relaxed each glass's atoms and volume at 0 K. The melts were cooled under a load, which was chosen to bring six trial glasses near their measured densities. So fast a quench leaves more disorder than a real glass has, and the composition may really crystallise or unmix.", "cell": "Number 1 of 6. One cell's values scatter about the glass's.", "atoms_in_the_cell": {"As": 10, "Ge": 34, "Se": 30, "Te": 26}, "structure": {"method": "A learned potential's quench, last relaxed in r²SCAN+rVV10 by our DFT code.", "cubic_cell_side_angstrom": 14.482, "positions_angstrom": {"As": [[3.43, 12.15, 2.49], [13.19, 5.8, 14.01], [7.92, 7.32, 5.83], [11.95, 2.3, 9.87], [2.32, 8.54, 6.62], [0.25, 7.7, 7.72], [4.0, 8.45, 8.47], [5.08, 7.2, 1.28], [1.92, 10.84, 7.45], [4.6, 4.46, 9.31]], "Ge": [[3.47, 12.09, 13.04], [5.38, 6.45, 8.07], [1.44, 1.14, 4.68], [9.19, 12.54, 14.35], [0.41, 3.29, 5.3], [12.49, 2.68, 12.3], [9.0, 0.05, 8.14], [9.08, 0.43, 4.52], [12.63, 10.14, 6.15], [14.48, 3.48, 1.18], [8.48, 7.05, 1.86], [14.43, 9.45, 12.91], [10.62, 9.2, 14.22], [11.53, 13.62, 10.86], [9.9, 11.24, 4.28], [8.3, 5.06, 9.56], [8.66, 3.29, 2.15], [3.14, 8.43, 12.51], [9.59, 10.81, 8.41], [10.5, 6.39, 11.87], [4.57, 14.3, 10.22], [9.98, 0.34, 0.34], [11.06, 10.34, 12.08], [3.51, 5.62, 0.25], [3.93, 1.32, 4.27], [2.49, 14.08, 1.27], [0.85, 0.48, 11.59], [5.31, 13.62, 13.7], [7.88, 3.69, 5.95], [5.37, 5.32, 11.53], [1.07, 6.54, 3.34], [1.77, 12.3, 5.49], [1.07, 5.38, 7.56], [12.04, 7.5, 0.89]], "Se": [[1.83, 6.75, 13.51], [7.28, 3.31, 8.46], [7.68, 4.81, 11.86], [13.55, 7.97, 5.64], [11.24, 4.39, 13.55], [4.41, 3.98, 13.27], [9.21, 11.89, 12.03], [1.42, 12.87, 13.99], [1.61, 9.38, 11.0], [2.2, 4.54, 1.99], [8.42, 12.92, 5.59], [1.31, 11.36, 3.32], [5.29, 7.7, 11.83], [3.82, 10.0, 14.16], [12.46, 11.68, 4.44], [6.97, 5.21, 2.08], [4.23, 0.95, 0.37], [9.88, 1.17, 10.41], [10.78, 11.21, 1.05], [2.34, 4.75, 5.62], [7.51, 7.22, 8.92], [6.44, 14.42, 11.78], [13.15, 11.4, 11.96], [13.46, 0.35, 9.67], [10.66, 6.29, 2.41], [10.18, 9.59, 6.37], [13.98, 3.59, 7.49], [0.4, 14.08, 6.18], [9.54, 5.58, 5.72], [10.91, 12.79, 8.32]], "Te": [[5.73, 5.82, 5.55], [4.26, 13.15, 4.83], [7.7, 8.79, 3.56], [0.36, 0.81, 2.22], [8.37, 2.19, 14.16], [0.53, 3.09, 12.41], [7.02, 11.19, 8.99], [13.93, 10.98, 8.27], [10.99, 0.19, 2.75], [5.6, 10.02, 6.94], [13.24, 7.13, 11.7], [7.03, 1.49, 3.38], [13.28, 4.29, 3.56], [10.77, 8.98, 9.9], [5.57, 14.39, 7.77], [12.31, 0.42, 13.61], [4.11, 2.09, 6.84], [3.35, 12.02, 10.47], [10.24, 1.84, 6.41], [3.6, 7.98, 3.13], [6.8, 12.2, 0.85], [2.91, 1.75, 10.42], [10.85, 5.2, 9.48], [8.22, 8.27, 14.05], [14.12, 8.52, 1.93], [2.28, 5.72, 9.81]]}}, "density": {"method": "The volume that VASP's r²SCAN+rVV10 gave after the learned potential's quench.", "known_error": "It was about 4% under the measured density in 32 chalcogenide glasses and films.", "g_per_cm3": 4.87}, "thermal_conductivity": {"method": "Calculated by the harmonic theory of Allen and Feldman, in r²SCAN+rVV10 without spin, by our plane-wave PAW DFT code. That relaxed the cell's atoms again at its volume, to 0.003 eV/Å, and found its force constants by perturbation theory, at 300 eV and Γ. They were interpolated to 4×4×4 wavevectors. The long-ranged forces of the Born charges are left out in this cell, where the filled and empty levels at that k-point, which may be a defect's, lie within 0.5 eV, and the levels there are smeared by 0.05 eV. A mode's diffusivity sums its couplings to the others by the heat flux, and we gave that sum's delta function a Gaussian's standard deviation of 0.36 meV, which is four spacings of the lower half of the modes. The modes have Bose–Einstein statistics, and the structure is frozen at every temperature. Anharmonicity, the long free paths of sound waves, any electrons' heat and a film's interfaces are left out.", "known_error": "It usually reads low, and it failed its check on changes. For about 35 chalcogenide glasses and films at room temperature, it gave a median of about 0.75 of the measured value, and 0.6 to 1.15 for eight in ten. Most bulk selenides read about 0.7, as did Ge₂Sb₂Te₅, the best-measured film, while one laboratory's films and two Te-rich glasses mostly read high. It followed the changes among bulk Ge–Ga–Se glasses, but among like tellurides it did worse than assuming none. Other temperatures are unchecked, and many such glasses soften or crystallise below 600 K.", "at_300_k_w_per_m_k": 0.147, "along_x_y_and_z_at_300_k_w_per_m_k": [0.135, 0.161, 0.146], "by_temperature_w_per_m_k": {"100 K": 0.136, "150 K": 0.142, "200 K": 0.145, "250 K": 0.147, "300 K": 0.147, "400 K": 0.148, "500 K": 0.148, "600 K": 0.149}}, "run_times": ["r²SCAN+rVV10 relaxation, perturbation theory and Allen–Feldman sums in our DFT code (100 atoms): 1,044 s on 16 vCPUs (AMD EPYC)."]}